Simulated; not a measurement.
{"formula": "CaMg9Ga3", "space_group": "C2/m", "property": "orbital make-up of the electronic states", "method": {"name": "r²SCAN, with Löwdin's projections of the states", "program": "our DFT code", "known_error": "In our tests on 61 crystals, our DFT code and VASP agreed within 0.05 eV on a centre and 1 point on a share nine times in ten, but another choice of orbitals often changes a share by 10 to 60% of itself, and typically moves a centre by 0.1 eV, or by 0.3 for an early metal's d and 0.7 for a metal's p."}, "notes": ["Our DFT code projects the states on free atoms' orbitals, made orthogonal by Löwdin's method, and our own script averages over energy, so counts and shares are approximate.", "A shell's centre is the mean energy of the middle 80% of its filled states, over all its element's atoms, and its marks are the means around their 10% and 90% points. Its count includes its share of the bonds, so a formally empty shell has one too.", "Energies are from the Fermi level, and states are counted down to −17 eV. A shell may have gaps between its marks, so its centre is a mean and needn't be a level. Weight in a distant band can pull a mark far out, and the centre too.", "Densities of states are of both spins, and are converged to about 5%, except beside narrow peaks and in dips. Those at the Fermi level are averaged over about 0.1 eV, so beside a steep edge they take in its tail.", "The empty d shell of Ca is projected on for the shares, and not for the counts.", "The d shell of Ca is wide enough to take in part of the neighbours' states, so its weight at the Fermi level can be too high."], "caution": "Some of these results are doubtful; see the notes after them.", "structure": {"cell": {"a": 5.679, "b": 14.098, "c": 7.533, "beta": 110.98}, "sites": [["Ca", "2a", 0, 0, 0], ["Mg", "2c", 0, 0, 0.5], ["Mg", "8j", 0.1003, 0.3905, 0.2119], ["Mg", "8j", 0.1686, 0.1782, 0.3448], ["Ga", "2d", 0, 0.5, 0.5], ["Ga", "4e", 0.25, 0.25, 0]], "relaxed_in": "r²SCAN", "starting_structure": "a calculated one from the Alexandria database"}, "values": {"filled_shells": {"Ga 4s": {"electrons_per_atom": 1.6, "centre_eV": -6.25, "lower_mark_eV": -8.7, "upper_mark_eV": -1.9}, "Ga 4p": {"electrons_per_atom": 3.4, "centre_eV": -2.77, "lower_mark_eV": -5.7, "upper_mark_eV": -0.7}}, "states_at_the_fermi_level_per_eV_per_atom": 0.42, "mean_states_per_eV_per_atom_in_ranges_from_the_fermi_level": {"−1.5 to 0 eV": 0.38, "−0.3 to 0 eV": 0.36, "0 to 0.3 eV": 0.37, "0 to 1.5 eV": 0.4}, "shares_at_the_fermi_level_percent": {"Ga 4p": 22, "Ca 3d": 12, "Ga 4s": 4, "the rest": 62}, "states_at_the_fermi_level_per_eV_per_atom_of_its_element": {"Ca 3d": 0.64, "Ga 4s": 0.082, "Ga 4p": 0.4}}, "ground_state": {"method": "r²SCAN", "program": "our DFT code", "energy_above_hull_meV_per_atom": 44, "magnetic_order": "none"}, "notes_on_the_results": {"notes": ["Within 1.5 eV of the Fermi level the density of states, per eV and atom and averaged over about 0.1 eV, is highest (0.49) at +1.25 eV. Within 1.5 eV of the Fermi level it is lowest (0.34) at −0.35 eV.", "The rest of the states lies in shells that aren't named, such as most elements' outer s, or in no orbital, as between the atoms. At the Fermi level it is so large that the named shells are a poor description. Most metals' empty p shells aren't projected on, so their neighbours' counts and shares take in part of that weight."]}, "run_times": {"this_property": ["Our DFT code, r²SCAN single point with density of states, 2 runs (13 atoms, 245 k-points, 1,690-point k-mesh for the density of states): 51 to 66 s each on 16 vCPUs (AMD EPYC).", "Of these, the runs added for the analysis of the shells (methods run: r²SCAN) used 14 vCPU-minutes.", "Of these, the runs added for the analysis of the Fermi level (methods run: r²SCAN) used 18 vCPU-minutes.", "A calculation may also rest on runs that weren't added for it."]}}